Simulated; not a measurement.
{"formula": "MnPt2O6", "space_group": "P-31m", "property": "magnetic ordering temperature, exchange couplings and magnons", "method": {"name": "r²SCAN fit to collinear orders' energies, with a classical Monte Carlo", "program": "The DFT code and UppASD 6.0.2", "known_error": "On insulators in our tests, it came within a quarter of the measured ordering temperature for 8 of 17, and was mostly too high."}, "notes": ["These values belong to the calculated collinear order, which may well not be the real one, and another order would have others.", "The couplings are from the energies of collinear orders, with the relaxed crystal held. 16 runs were made, in cells of up to 36 atoms. The k-meshes have 48 to 144 points.", "The model leaves out anisotropy, which can hold a collinear order against a small gain.", "The Curie–Weiss temperature is much rougher than an ordering temperature, and can have the wrong sign where couplings compete.", "A coupling's neighbours are the number of such pairs that an atom of its first site has, on average.", "With the same couplings, quantum spins S would have mean-field and Curie–Weiss temperatures (S + 1)/S times as large as these classical ones.", "For Cr, Mn, Fe and Ni, r²SCAN's couplings are about 1.2 to 2.2 times too strong (judging by Alaei et al., arXiv:2504.15764). Classical spins order too low, which partly hides that in the temperature.", "The values leave out spin–orbit coupling.", "The remaining notes are on the crystal's structure and ground state.", "r²SCAN can choose the wrong magnetic order, or give one to a crystal that really has none."], "caution": "Some of these results are doubtful; see the notes after them.", "structure": {"cell": {"a": 5.068, "c": 4.08}, "sites": [["Mn", "1a", 0, 0, 0], ["Pt", "2d", "1/3", "2/3", 0.5], ["O", "6k", 0.3317, 0, 0.24]], "relaxed_in": "r²SCAN", "starting_structure": "a calculated one from the Alexandria database"}, "values": {"neel_temperature_K": null, "mean_field_temperature_K": null, "curie_weiss_temperature_K": -119, "model_keeps_the_order": false, "magnon_bandwidth_meV": null, "mean_spins_with_what_they_induce_μB": {"Mn": 3.0}, "chief_couplings": [{"pair": "Mn–Mn", "distance_Å": 4.08, "neighbours": 2, "spins": "opposed", "J_meV": -4.98}, {"pair": "Mn–Mn", "distance_Å": 5.07, "neighbours": 6, "spins": "67% opposed", "J_meV": -2.07}, {"pair": "Mn–Mn", "distance_Å": 6.51, "neighbours": 6, "spins": "33% opposed", "J_meV": -1.39}]}, "ground_state": {"method": "r²SCAN", "program": "dft", "energy_above_hull_meV_per_atom": 150, "magnetic_order": "antiferromagnetic"}, "notes_on_the_results": {"notes": ["They are fitted to E = −Σ J e·e over pairs of unit vectors, so a positive J favours parallel spins. There are 5 couplings, out to 8.2 Å, which take in those of longer bonds. Of the couplings, 2 are too small to tell from none, and taken as none. The fit misses the energies by 0.26 meV per spin, where those energies span 21 meV per spin. So large a misfit could hide weak couplings that matter, so the results are rough.", "All of one atom's couplings add up to: Mn +11.3 meV. In such a sum each counts as positive where it favours this order. In the model, parallel spins lie 21 meV per spin above this order, with the structure held.", "Cooled in UppASD, the model ends in a spiral or canted state, 2.0 meV per spin below this order. That gain is 26.2% of the cooled state's energy. In that state the Mn–Mn pairs at 5.07 Å that are parallel in this order have a mean cosine of −0.50, and the Mn–Mn pairs at 6.51 Å that are parallel in this order have a mean cosine of −0.50.", "In a classical Monte Carlo (UppASD) the cooled state orders at 32 K, against 59 K in mean field. Since that state isn't the collinear order that was calculated, neither of its temperatures is given as a value.", "The remaining notes are on the crystal's structure and ground state.", "A non-collinear magnetic order, of which none was calculated, is likely to be lower.", "Without a U, the gap in r²SCAN of a compound with moments on an open d shell can be several times too narrow."]}, "run_times": {"this_property": ["r²SCAN single point, 14 runs (spin-polarised): from 6 s (18 atoms, 108 k-points) to 26 s (36 atoms, 48 k-points) on 16 vCPUs (AMD EPYC), summing to 3.3 min.", "r²SCAN single point, 2 runs (18 atoms, 144 k-points, spin-polarised): 17 to 21 s each on 4 vCPUs (AMD EPYC).", "UppASD, classical Heisenberg Monte Carlo temperature scan with the model's ground state (2 spins and 14 couplings per cell, supercells of some thousands of spins): 31 s on 16 vCPUs (AMD EPYC).", "Together these used 64 vCPU-minutes."]}}